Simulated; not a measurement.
{"formula": "Gd3Ga5O12", "space_group": "Ia-3d", "property": "sound speeds, the Debye temperature, and rough estimates of the thermal conductivity", "method": {"name": "Christoffel's equation for sound, starting from the crystal as relaxed in LDA", "program": "dft", "run_in": "LDA", "by_quantity": ["Debye temperature, longitudinal speed of sound, transverse speed of sound: LDA, from the elastic constants"], "in_general": "The elastic constants, from strained cells in the ground state's own method, give the speeds and the Debye temperature. Cahill's model gives the conductivity of a glass, and Slack's formula a rough one for the crystal, with no scattering calculated and the anharmonicity guessed from Poisson's ratio. In our test on 51 measured crystals, with r²SCAN's elastic constants, Slack's was typically off by a factor of 2.6, either way. The ground state's own program gives the stresses. Our own scripts fit the elastic constants to them, and apply the published formulas."}, "values": {"longitudinal_sound_speed_of_a_polycrystal_in_km/s": 6.34, "shear_sound_speed_of_a_polycrystal_in_km/s": 3.41, "Debye_mean_of_the_sound_speeds_in_km/s": 3.8, "highest_sound_speed_in_any_direction_in_km/s": 6.37, "lowest_sound_speed_in_any_direction_in_km/s": 3.35, "acoustic_impedance_of_a_polycrystal_in_MRayl": 46.7, "Debye_temperature_from_the_elastic_constants_in_K": 503, "least_lattice_thermal_conductivity_at_300_K_by_Cahill's_model_in_W/(m_K)": 1.2, "lattice_thermal_conductivity_at_300_K_by_Slack's_formula_in_W/(m_K)": 2.6}, "structure": {"cell": {"a": 12.22}, "sites": [["Gd", "24c", 0.125, 0, 0.25], ["Ga", "16a", 0, 0, 0], ["Ga", "24d", 0.375, 0, 0.25], ["O", "96h", 0.0283, 0.0552, 0.6493]], "relaxed_in": "LDA", "starting_structure": "a measured one from the Crystallography Open Database"}, "notes_on_the_results": {"notes": ["Sound, from the elastic constants by the DFT code's LDA: in a polycrystal 6.34 km/s lengthwise and 3.41 in shear, from a bulk modulus of 182 GPa, a shear modulus of 85.5 GPa and a density of 7.37 g/cm³. Its acoustic impedance is 46.7 MRayl.", "The three waves' speeds in km/s are 6.31, 3.44 and 3.44 along a. Over all directions they range from 3.35 to 6.37.", "Debye temperature: 503 K, from a mean speed of 3.80 km/s, which is over the single crystal's directions and weights the slowest waves most.", "Cahill's model gives 1.20 W/(m K) at 300 K for the conductivity that its lattice would have as a glass, which is roughly the least that it could have.", "Slack's formula gives 2.6 W/(m K) at 300 K, for 80 atoms in the primitive cell and a Grüneisen parameter of 1.76, which is only guessed from Poisson's ratio, 0.30. No scattering of phonons was calculated."]}, "run_times": {"this_calculation": ["LDA relaxation in a fixed cell for the elastic constants, 5 runs (80 atoms, 3×3×3 k-mesh, spin-polarised): from 3.5 min (3 steps) to 20 min (5 steps) on 16 vCPUs (AMD EPYC), summing to 65 min."]}}